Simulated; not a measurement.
{"film": "amorphous SiO₂ of ordinary density, built by bond switching", "guest": "Ga", "method": "Plane-wave PAW DFT in our DFT code, at Γ, in fixed periodic cells with one added atom of the guest. Many starts were proposed by a learned potential, and r²SCAN found every structure here, with a cutoff of 330 eV, coarse grids and a held total spin. Energies are single points at those structures, with a free spin and the program's search for lower electronic states, in r²SCAN, r²SCAN+rVV10 and PBEsol at 570 eV, and in HSE06 and DD-PBE0 at 510 eV. (The cutoffs are smooth, and the program's warnings quote their upper ends, 10% higher.) Another method may prefer another site, spin or path than r²SCAN's. DD-PBE0 is PBE0 with 1/ε∞ of exact exchange, here 0.47. A full shell with a wide gap was tested for a magnetic state only in r²SCAN. There is no spin–orbit coupling, and no thermal or zero-point term. A cell's highest filled and lowest empty Kohn–Sham levels are given where they lie at the guest, shifted for its images, which can put them outside the gap.", "cells": "The film is modelled by 5 periodic cells, with no surface, which were chosen from 12 for a low energy and a wide gap. Each was built from chosen groups, with no dangling bond, by Wooten, Winer and Weaire's bond switching on our own rough springs, at a chosen 2.2 g/cm³, so its chemistry is assumed, and a deposited film has more defects. The learned potential PET-MAD-S 1.6 then relaxed each, with or without a brief anneal, and kept whichever of 50 or more local disturbances lowered it, and r²SCAN+rVV10 relaxed it to zero stress. This record uses 2 of them.", "check_against_measurements": "We found no measured energy of solution or charge level to check these against. Ten ions' bonds in silica, two silicate glasses and As₂Se₃ were a mean of 3.7% from those in X-ray absorption, and mostly too long, which missed our mark of 3%. The measured ions have compensating charges nearby, which these lack, and six are in a glass of another composition.", "known_errors": "Cells scatter by a median 0.14 eV, and in 10 trials another seed's first search moved the stablest energy by a mean of 0.15 eV (each about 6% of a typical one), and at worst by 0.65 eV. In cells four times as large, 9 energies at charge +1 moved by a mean of 0.02 eV (about 1%), 16 at +2 by 0.10 eV (2%), and 10 at higher charges by 0.25 eV (5%), and at worst by 0.53 eV. About a tenth of charged sites have a potential that is centred away from the guest, and can be further off. VASP's r²SCAN, at the same structures, differed from 21 energies of solution by a mean of 0.04 eV (1.5%). A search twice as hard found a site over 0.1 eV lower for 16 of 81 charges, and ended that much higher for 3. Real films have rarer and deeper sites, and other defects, than a few small cells do, and their density may differ.", "film_alone": {"atoms_in_a_cell": {"Si": 36, "O": 72}, "density_g_per_cm3": 2.27, "r²SCAN_permittivity_at_Γ_as_a_median_of_three_cells": {"static": 3.81, "optical": 2.13}, "gap_at_Γ_eV": {"r²SCAN": 6.45, "r²SCAN+rVV10": 6.32, "PBEsol": 5.72, "HSE06": 7.55, "DD-PBE0": 10.63}}, "definitions": "An energy of solution is that of moving one atom from its own crystal (orthorhombic (α) Ga, relaxed in each semilocal method on a dense mesh), or from the vacuum, to the lowest site found in a cell. Any electrons go to or from the middle of that method's gap. A real contact sets another Fermi level, and each eV higher adds the charge × 1 eV, so a negative energy needn't mean that the metal dissolves. A charge is the whole cell's, and needn't be the guest's oxidation state. Its images are corrected by Kumagai and Oba's scheme. Charges from 0 to +3 were tried. A learned potential relaxed over 100 starts in a cell, in its voids and its bonds, and at each charge r²SCAN relaxed the lowest few and some others. The guest replaces no atom, so a slow reaction with the film could end lower. A charge has values only if r²SCAN leaves no loose electron, hole or spin in the film in at least half of the cells, though the film's own bonds may take up or give a pair of electrons. A level under 0 or over the gap lies in a band. Two of the film's atoms count as bonded up to 0.33 Å over their covalent radii's sum, unless both are Si, Ge, B or P and they share two or more N, O or C neighbours. A bond is listed as broken or made only if their distance also changes by over 0.5 Å, and a metal's contacts with metals, Si or Ge aren't listed.", "stablest_charge_at_mid-gap": {"r²SCAN": "+1", "r²SCAN+rVV10": "+1", "PBEsol": "+1", "HSE06": "+1", "DD-PBE0": "+1"}, "its_mean_energy_of_solution_eV": {"from_its_crystal": {"r²SCAN": 1.0, "r²SCAN+rVV10": 0.86, "PBEsol": 0.93}, "from_the_free_atom": {"r²SCAN": -1.84, "r²SCAN+rVV10": -2.17, "PBEsol": -2.13, "HSE06": -2.0, "DD-PBE0": -2.29}}, "references'_moments_μB": {"the_free_atom": 1.0}, "mean_charge_levels_over_the_valence_edge_eV": {"r²SCAN": {"+3/+2": 0.13, "+2/+1": 0.19, "+1/0": 4.74}, "r²SCAN+rVV10": {"+3/+2": 0.12, "+2/+1": 0.2, "+1/0": 4.7}, "PBEsol": {"+3/+1": -0.09, "+1/0": 4.55}, "HSE06": {"+3/+1": 0.98, "+1/0": 5.73}, "DD-PBE0": {"+3/+1": 2.97, "+1/0": 7.61}}, "methods_agree_on": {"the_stablest_charge": true, "the_sign_from_its_crystal": true, "the_sign_from_the_free_atom": true}, "by_charge": {"0": {"mean_from_its_crystal_eV": {"r²SCAN": 2.51, "r²SCAN+rVV10": 2.4, "PBEsol": 2.63}, "mean_from_the_free_atom_eV": {"r²SCAN": -0.32, "r²SCAN+rVV10": -0.63, "PBEsol": -0.44, "HSE06": -0.05, "DD-PBE0": 0.01}, "r²SCAN_lowest_sites": {"cell 1": {"from_its_crystal_eV": 2.48, "film's_bonds_changed": "none", "neighbours_Å": "none (the nearest is O at 2.90)", "guest's_Bader_charge_e": 0.12, "cell's_moment_μB": 1.0, "guest's_Hirshfeld_moment_μB": 0.72, "highest_filled_level": {"over_the_film's_valence_edge_eV": 5.39, "share_on_the_guest": 0.71}, "lowest_empty_level": {"over_the_film's_valence_edge_eV": 6.5, "share_on_the_guest": 0.59}, "atoms_within_3.6_Å_of_the_guest_xyz": "O 1.26 -1.75 -1.94; O 2.25 -0.95 1.83; O -1.92 0.16 -2.54; O 0.08 -0.40 3.32"}, "cell 2": {"from_its_crystal_eV": 2.54, "film's_bonds_changed": "none", "neighbours_Å": "Si 2.77", "guest's_Bader_charge_e": 0.43, "cell's_moment_μB": 1.0, "guest's_Hirshfeld_moment_μB": 0.44, "highest_filled_level": {"over_the_film's_valence_edge_eV": 4.18, "share_on_the_guest": 0.45}, "lowest_empty_level": {"over_the_film's_valence_edge_eV": 5.91, "share_on_the_guest": 0.46}, "atoms_within_3.6_Å_of_the_guest_xyz": "O -2.21 -0.64 -1.26; O -0.53 1.61 2.15; Si -2.64 0.75 -0.41; O 0.51 -1.32 -2.52; O 2.57 1.76 -0.28; O -1.23 -2.57 1.31; O -2.83 0.87 1.25; Si -1.92 0.87 2.59; O -0.27 -3.26 -0.93; O -2.37 2.24 -1.12; O 3.40 -0.64 -0.16; O -1.62 -0.68 3.02; O 2.58 0.32 -2.48"}}}, "+1": {"mean_from_its_crystal_eV": {"r²SCAN": 1.0, "r²SCAN+rVV10": 0.86, "PBEsol": 0.93}, "mean_from_the_free_atom_eV": {"r²SCAN": -1.84, "r²SCAN+rVV10": -2.17, "PBEsol": -2.13, "HSE06": -2.0, "DD-PBE0": -2.29}, "r²SCAN_lowest_sites": {"cell 1": {"from_its_crystal_eV": 0.98, "charge_correction_in_that_eV": 0.44, "film's_bonds_changed": "none", "neighbours_Å": "O 2.45", "guest's_Bader_charge_e": 0.88, "cell's_moment_μB": 0, "lowest_empty_level": {"over_the_film's_valence_edge_eV": 4.81, "share_on_the_guest": 0.63}, "atoms_within_3.6_Å_of_the_guest_xyz": "O 1.84 0.41 -1.57; O 0.75 -2.49 -0.87; O 1.97 -1.62 1.24; O -1.73 -1.95 -1.41; O -0.37 2.72 -1.15; O -1.60 2.37 1.04; O 2.45 1.81 0.50; Si 2.68 1.75 -1.09; Si 2.02 -2.81 0.12; Si -0.53 -3.02 -1.73; Si -1.72 3.14 -0.36"}, "cell 2": {"from_its_crystal_eV": 1.02, "charge_correction_in_that_eV": 0.45, "film's_bonds_changed": "none", "neighbours_Å": "none (the nearest is O at 2.57)", "guest's_Bader_charge_e": 0.87, "cell's_moment_μB": 0, "lowest_empty_level": {"over_the_film's_valence_edge_eV": 4.81, "share_on_the_guest": 0.63}, "atoms_within_3.6_Å_of_the_guest_xyz": "O 0.74 1.30 -2.09; O 1.91 -1.77 -0.40; O -0.99 2.44 0.67; O -2.39 0.30 -1.33; O 0.58 -1.09 -2.53; O -2.90 -1.26 0.69; Si 1.89 -1.90 -2.03; Si 0.36 0.29 -3.33; O -1.50 1.10 2.83; Si -3.41 0.09 -0.06; Si -2.16 2.11 1.77"}}}, "+2": {"mean_from_its_crystal_eV": {"r²SCAN": 4.04, "r²SCAN+rVV10": 3.82, "PBEsol": 3.99}, "mean_from_the_free_atom_eV": {"r²SCAN": 1.2, "r²SCAN+rVV10": 0.79, "PBEsol": 0.92, "HSE06": 0.92, "DD-PBE0": 0.13}, "r²SCAN_lowest_sites": {"cell 1": {"from_its_crystal_eV": 3.95, "charge_correction_in_that_eV": 1.64, "film's_bonds_changed": "none", "neighbours_Å": "O 2.02, O 2.02, O 2.05, O 2.27", "guest's_Bader_charge_e": 1.45, "cell's_moment_μB": 1.0, "guest's_Hirshfeld_moment_μB": 0.62, "highest_filled_level": {"over_the_film's_valence_edge_eV": -0.69, "share_on_the_guest": 0.57}, "lowest_empty_level": {"over_the_film's_valence_edge_eV": 1.15, "share_on_the_guest": 0.58}, "atoms_within_3.6_Å_of_the_guest_xyz": "O 0.28 0.18 -2.00; O -1.98 -0.21 0.39; O 0.06 1.98 0.54; O -0.47 -1.92 -1.11; Si 0.02 -1.40 -2.56; O -1.11 -2.53 1.19; Si -0.14 -3.07 0.02; Si 1.46 2.37 1.44; O 1.42 -2.79 0.35; Si -3.01 0.93 -0.32; Si -2.51 -1.74 0.92; Si -1.20 3.14 0.63; O 2.75 1.95 0.61; Si 0.54 1.46 -3.07; O -2.74 0.89 -1.89; O -2.55 2.35 0.24; O 1.40 1.63 2.85"}, "cell 2": {"from_its_crystal_eV": 4.12, "charge_correction_in_that_eV": 1.59, "film's_bonds_changed": "none", "neighbours_Å": "O 1.95, O 2.03, O 2.08, O 2.32", "guest's_Bader_charge_e": 1.44, "cell's_moment_μB": 1.0, "guest's_Hirshfeld_moment_μB": 0.64, "highest_filled_level": {"over_the_film's_valence_edge_eV": -1.12, "share_on_the_guest": 0.57}, "lowest_empty_level": {"over_the_film's_valence_edge_eV": 0.75, "share_on_the_guest": 0.6}, "atoms_within_3.6_Å_of_the_guest_xyz": "O -1.71 0.54 -0.76; O 0.30 -1.98 -0.35; O 0.99 -0.21 -1.81; O -0.79 -1.39 1.68; Si 1.33 -1.83 -1.65; Si 0.07 -2.70 1.15; Si -2.42 1.89 0.02; O -2.12 1.81 1.59; Si -2.64 -0.32 -1.96; O -1.53 -1.02 -2.90; Si 1.93 0.76 -2.84; Si -1.71 -0.95 3.01"}}}, "+3": {"mean_from_its_crystal_eV": {"r²SCAN": 7.13, "r²SCAN+rVV10": 6.86, "PBEsol": 6.83}, "mean_from_the_free_atom_eV": {"r²SCAN": 4.29, "r²SCAN+rVV10": 3.82, "PBEsol": 3.76, "HSE06": 3.59, "DD-PBE0": 2.4}, "r²SCAN_lowest_sites": {"cell 1": {"from_its_crystal_eV": 7.01, "charge_correction_in_that_eV": 3.64, "film's_bonds_changed": "none", "neighbours_Å": "O 1.90, O 1.93, O 1.96, O 1.98, O 2.02", "guest's_Bader_charge_e": 2.05, "cell's_moment_μB": 0, "lowest_empty_level": {"over_the_film's_valence_edge_eV": 1.25, "share_on_the_guest": 0.44}, "atoms_within_3.6_Å_of_the_guest_xyz": "O 0.92 -0.09 -1.66; O 0.50 1.58 0.99; O -1.50 -0.45 1.18; O 0.23 -1.93 -0.40; O -1.62 0.77 -0.93; Si -2.48 0.75 0.50; Si 0.67 -1.74 -2.01; Si 1.20 1.21 -2.74; O -2.13 2.19 1.08; Si -0.68 2.90 1.30; Si -1.95 -2.08 1.61; O -0.50 -2.78 1.81; Si 1.96 1.96 1.89; Si -1.68 1.56 -2.46; Si 0.49 -3.26 0.64; O -0.16 2.09 -2.64; O -0.62 -1.96 -2.86"}, "cell 2": {"from_its_crystal_eV": 7.25, "charge_correction_in_that_eV": 3.72, "film's_bonds_changed": "none", "neighbours_Å": "O 1.86, O 1.88, O 1.94, O 1.98, O 2.03", "guest's_Bader_charge_e": 2.04, "cell's_moment_μB": 0, "lowest_empty_level": {"over_the_film's_valence_edge_eV": 2.08, "share_on_the_guest": 0.34}, "atoms_within_3.6_Å_of_the_guest_xyz": "O 1.39 -0.79 -0.96; O -0.01 -1.00 1.59; O -1.04 1.58 -0.41; O -1.75 -0.70 -0.59; O 1.61 1.15 0.46; Si -2.47 0.72 -0.05; Si 2.66 0.00 -0.17; O 0.19 1.38 2.58; O -2.50 0.57 1.53; Si 0.45 -0.14 3.02; Si 1.14 2.31 1.67; O -0.32 -1.90 -2.45; Si 1.25 -2.08 -2.10; Si -1.86 -1.65 -2.04; Si -0.61 -2.63 1.76; O -0.24 -3.34 0.36; Si -0.70 3.28 -0.37; O 3.21 -0.91 0.98; O 0.23 3.39 0.93"}}}}, "run_times": ["the guest's starting places, by geometry alone, 2 runs: 35 to 38 s each on 4 vCPUs (Intel Xeon).", "relaxations with a learned potential, and not DFT, 16 runs (109 atoms): 4 to 30 s each on one shared H100.", "relaxations at each charge, in r²SCAN at the searches' cutoff, in our DFT code, 2 runs (109 atoms): 1,950 to 2,318 s each on 8 vCPUs (AMD EPYC 9755).", "single points in r²SCAN, then r²SCAN+rVV10, then PBEsol, with the search for lower states, in our DFT code, 10 runs (108 to 109 atoms): 51 to 285 s each on 8 vCPUs (AMD EPYC, Intel Xeon).", "single points in HSE06, then DD-PBE0, with the search for lower states, in our DFT code, 2 runs (108 atoms): 14 to 21 s each on one H200.", "single points in HSE06, then DD-PBE0, with the search for lower states, in our DFT code, 8 runs (109 atoms): 15 to 30 s each on one H100.", "relaxations of the film with the guest taken out, in r²SCAN at the searches' cutoff, in our DFT code, 2 runs (108 atoms): 193 to 424 s each on 4 vCPUs (Intel Xeon).", "the free atom in r²SCAN, in our DFT code (1 atoms): 166 s on 8 vCPUs (AMD EPYC).", "the free atom in r²SCAN+rVV10, in our DFT code (1 atoms): 173 s on 8 vCPUs (AMD EPYC).", "the free atom in PBEsol, in our DFT code (1 atoms): 154 s on 8 vCPUs (AMD EPYC).", "the free atom in HSE06, in our DFT code (1 atoms): 164 s on 8 vCPUs (AMD EPYC).", "the free atom in DD-PBE0, in our DFT code (1 atoms): 377 s on 8 vCPUs (AMD EPYC).", "the guest's own crystal, relaxed in r²SCAN, in our DFT code (4 atoms): 36 s on 8 vCPUs (AMD EPYC).", "the guest's own crystal, relaxed in r²SCAN+rVV10, in our DFT code (4 atoms): 31 s on 8 vCPUs (AMD EPYC).", "the guest's own crystal, relaxed in PBEsol, in our DFT code (4 atoms): 22 s on 8 vCPUs (AMD EPYC)."]}